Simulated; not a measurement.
{"formula": "CaPu2Te4", "space_group": "I-42d", "property": "Bader charges", "method": {"name": "r²SCAN+rVV10, with Bader's analysis of the density", "program": "our DFT code", "known_error": "In our tests on over 100 crystals, our DFT code's and VASP's mean charges of an element differed by 0.01 e in the median, and by about 0.3 e at most, in perchlorates, where our DFT code's match a calculation with all the electrons."}, "notes": ["A Bader charge is not an oxidation state: in a salt it's usually smaller, and in an alloy it also counts how the atoms share the space.", "Our own script averages the atoms' charges, and gives any maximum of the density on a bond between two like atoms of a non-metal or metalloid to those atoms.", "The values leave out spin–orbit coupling.", "The remaining notes are on the crystal's structure and ground state.", "A partly filled 5f shell has several states in r²SCAN, and a calculation can end in one that is up to 0.1 eV per atom above the lowest, with another gap and another ranking of the magnetic orders.", "The ground state's two gaps alone don't show whether spin–orbit coupling has inverted the bands.", "With spin–orbit coupling a gap in r²SCAN+rVV10 is usually too narrow, unless the bands are inverted, so it needn't be nearer the real one than the gap without.", "r²SCAN+rVV10 can choose the wrong magnetic order, or give one to a crystal that really has none."], "caution": "The crystal's structure or ground state is in some doubt; see the notes after the results.", "values": {"mean_charges_e": {"Ca": 1.46, "Pu": 1.56, "Te": -1.15}, "mean_basin_volumes_Å3": {"Ca": 14.6, "Pu": 22.6, "Te": 37.8}}, "structure": {"cell": {"a": 9.407, "c": 9.536}, "sites": [["Ca", "4a", 0, 0, 0], ["Pu", "8d", 0.3759, 0.25, 0.125], ["Te", "16e", 0.0754, 0.1769, 0.3048]], "relaxed_in": "r²SCAN+rVV10", "starting_structure": "a calculated one from the Alexandria database"}, "ground_state": {"method": "r²SCAN+rVV10", "program": "our DFT code", "energy_above_hull_meV_per_atom": 15, "magnetic_order": "ferromagnetic"}, "notes_on_the_results": {"notes": ["The remaining notes are on the crystal's structure and ground state.", "The ground state's moments on plutonium are the spins alone, without the orbital moments that spin–orbit coupling brings. The real moments on plutonium, and their order, may be quite different, or they may vanish.", "In r²SCAN+rVV10, a gap as narrow as this crystal's is often half the real one, or less."]}, "run_times": {"this_property": ["Our DFT code, r²SCAN+rVV10 single point with Bader charges (14 atoms, 96 k-points, spin-polarised): 1.7 min on 16 vCPUs (Intel Xeon)."]}}